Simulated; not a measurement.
{"material": "amorphous Sn₆₃Ga₂₂Zn₁₅ oxide", "nominal_atomic_percent": {"Ga": 8.03, "O": 63.5, "Sn": 22.99, "Zn": 5.47}, "how_its_cells_were_made": "The learned potential PET-MAD-S 1.6 cooled 6 melts of about 100 atoms (starting temperature 3100 to 3500 K) at 68 to 77 K/ps, with its pressure corrected to DFT's, to 45% of their starting temperature, and then to 300 K in a few ps. VASP, in r²SCAN+rVV10 without spin, then relaxed each glass's atoms and volume at 0 K. Springs kept the hot anions from pairing. So fast a quench leaves more disorder than a real glass has, and the composition may really crystallise or unmix.", "cell": "Number 5 of 6. One cell's values scatter about the glass's.", "atoms_in_the_cell": {"Ga": 8, "O": 63, "Sn": 23, "Zn": 5}, "structure": {"method": "A learned potential's quench, last relaxed in r²SCAN+rVV10 by our DFT code.", "cubic_cell_side_angstrom": 10.712, "positions_angstrom": {"Ga": [[5.76, 9.49, 3.19], [6.52, 5.34, 9.75], [6.88, 2.67, 5.14], [1.23, 2.81, 3.25], [0.28, 9.23, 3.51], [9.71, 3.96, 5.51], [2.49, 3.25, 10.02], [1.51, 0.07, 9.61]], "O": [[6.89, 0.86, 5.5], [10.56, 2.75, 1.86], [1.38, 8.77, 9.58], [7.22, 2.83, 1.24], [7.16, 6.45, 3.38], [0.12, 2.62, 4.71], [3.91, 10.01, 2.88], [6.99, 7.31, 9.65], [3.76, 7.11, 1.06], [4.78, 1.85, 0.97], [9.05, 7.9, 1.36], [3.25, 2.98, 8.3], [9.07, 5.16, 1.25], [8.1, 1.26, 8.12], [9.19, 8.69, 9.67], [5.32, 5.5, 8.36], [6.48, 3.37, 9.25], [2.01, 1.64, 10.71], [7.11, 9.17, 4.66], [8.28, 5.26, 8.91], [7.99, 9.32, 7.7], [5.89, 10.04, 10.48], [6.28, 8.38, 1.74], [8.22, 6.71, 6.3], [6.08, 5.32, 0.83], [3.84, 7.96, 8.76], [5.37, 0.26, 7.99], [9.6, 10.64, 5.59], [3.16, 2.67, 3.27], [1.43, 0.91, 2.68], [2.71, 7.48, 5.98], [8.2, 0.03, 0.18], [2.09, 1.9, 6.24], [9.15, 4.72, 3.85], [6.74, 0.23, 2.64], [3.19, 10.19, 0.26], [10.44, 7.41, 3.97], [0.24, 0.31, 8.06], [9.62, 10.27, 2.82], [9.42, 3.15, 10.02], [8.33, 2.2, 3.88], [1.08, 4.16, 9.27], [5.97, 3.46, 3.77], [0.79, 6.32, 0.56], [2.6, 4.57, 5.49], [5.14, 5.65, 5.63], [10.42, 2.99, 7.17], [1.42, 9.77, 4.82], [1.25, 4.84, 3.13], [2.54, 5.72, 7.89], [10.64, 10.58, 10.59], [5.68, 8.07, 6.71], [4.33, 10.28, 5.67], [8.0, 3.62, 6.33], [2.39, 7.27, 3.39], [2.87, 0.05, 8.35], [4.98, 7.89, 3.94], [3.21, 4.22, 0.64], [1.06, 8.94, 1.84], [4.2, 5.19, 2.87], [0.23, 5.29, 6.11], [4.95, 2.72, 6.17], [10.37, 6.63, 8.88]], "Sn": [[8.77, 3.4, 2.31], [4.24, 3.97, 4.54], [9.12, 6.47, 2.81], [6.59, 7.04, 5.22], [6.43, 9.97, 6.58], [10.16, 5.0, 10.16], [0.06, 8.33, 0.25], [8.49, 7.26, 8.18], [6.59, 1.04, 0.78], [0.26, 1.15, 6.19], [3.2, 8.92, 4.63], [9.2, 10.64, 8.98], [2.43, 5.72, 1.73], [4.2, 6.69, 7.24], [5.41, 6.64, 2.17], [8.29, 0.21, 4.12], [7.5, 8.76, 0.22], [1.6, 4.01, 7.26], [4.3, 9.74, 9.33], [1.43, 6.18, 4.76], [3.13, 1.03, 1.73], [3.79, 1.14, 6.92], [8.31, 3.19, 8.36]], "Zn": [[5.09, 3.65, 7.95], [2.95, 8.75, 1.52], [1.66, 7.17, 8.67], [10.57, 0.82, 1.51], [5.2, 3.7, 1.57]]}}, "density": {"method": "The volume that VASP's r²SCAN+rVV10 gave after the learned potential's quench.", "known_error": "It was 4% from the measured density (root mean square) in 45 oxide glasses and dense films.", "g_per_cm3": 6.25}, "thermal_conductivity": {"method": "Calculated by the harmonic theory of Allen and Feldman, in r²SCAN+rVV10 without spin, by our plane-wave PAW DFT code. That relaxed the cell's atoms again at its volume, to 0.003 eV/Å, and found its force constants by perturbation theory, at 500 eV and Γ. They were interpolated to 4×4×4 wavevectors, with the long-ranged forces of the Born charges. A mode's diffusivity sums its couplings to the others by the heat flux, and we gave that sum's delta function a Gaussian's standard deviation of 1.1 meV, which is four spacings of the lower half of the modes. The modes have Bose–Einstein statistics, and the structure is frozen at every temperature. Anharmonicity, the long free paths of sound waves, any electrons' heat and a film's interfaces are left out.", "known_error": "It usually reads low, and it failed its check on films. For about 55 bulk oxide glasses at room temperature, it gave a median 0.8 of the measured value, and 0.65 to 1.1 for eight in ten. About a quarter of those were measured as diffusivities, which we multiplied by our own heat capacities. For 19 oxide and nitride films the median was 0.8 too, but that range was 0.5 to 1.6, and it predicted the changes between one laboratory's films no better than assuming none. In–Zn and In–Ga–Zn oxides read 0.45 to 0.75, and no oxide of Hf or Zr could be checked. Other temperatures are nearly unchecked, and the cold values can be much lower still, as Si₃N₄'s was at 100 K.", "at_300_k_w_per_m_k": 0.816, "along_x_y_and_z_at_300_k_w_per_m_k": [0.864, 0.809, 0.774], "by_temperature_w_per_m_k": {"100 K": 0.44, "150 K": 0.589, "200 K": 0.693, "250 K": 0.765, "300 K": 0.816, "400 K": 0.878, "500 K": 0.913, "600 K": 0.933}}, "dielectric_response": {"method": "Perturbation theory in r²SCAN+rVV10 by our DFT code, on a shifted 2×2×2 mesh, with the ions' part from the harmonic modes at Γ. One soft mode can dominate that part in a cell.", "known_error": "These weren't themselves checked against measurements. In 356 oxide cells both constants were a median 2% above those of a method in VASP, whose static constant erred by about 25% against measured oxides. That one was 1.6 to 1.8 times too high for five of nine films with much La or Zr, and only 0.4 to 0.6 of the four highest measured constants, those of Nb₂O₅, SrTa₂O₆, LaLuO₃ and a bismuth borate.", "electronic_dielectric_constant": 4.18, "static_dielectric_constant": 14.2, "mean_born_charges_e": {"Ga": 3.08, "O": -2.05, "Sn": 4.08, "Zn": 2.18}}, "run_times": ["r²SCAN+rVV10 relaxation, perturbation theory with a field and Allen–Feldman sums in our DFT code (99 atoms): 592 s on 16 vCPUs (AMD EPYC)."]}